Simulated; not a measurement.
{"step": "MoOCl3* → MoOCl2* + Cl*", "face": "tetragonal MoSi₂(110)", "about": "Part of a network of reactions for the thermal atomic layer deposition of MoSi2 on itself. The slab was cut from the crystal at rev-vdW-DF2's lattice (a = 3.215, c = 7.867 Å), and is 6.8 Å thick, with its lowest 50% of atoms held and Mo and Si outermost. In rev-vdW-DF2 its surface energy is 8% above that of the lowest face that was tried, (112), at chemical potentials midway between those of the film's equilibria with its two neighbouring solids. In rev-vdW-DF2's tests of this slab with Cl, CO and an adatom, a finer k-mesh than the energies' moved an energy of adsorption by up to 0.005 eV (0.2%), a wider cell (where the site was the same) by 0.007 eV (0.3%), and more held layers by 0.04 eV (2.1%), where the percentages are of those energies' mean size. The film is taken to be this form of the crystal, though it may grow in another, or be amorphous.", "method": "Plane-wave PAW DFT in our DFT code. rev-vdW-DF2 made the structures and vibrations, from starts that learned potentials proposed, and r²SCAN+rVV10, optB88-vdW and RPBE are single points on those structures. optB88-vdW is close kin to rev-vdW-DF2, so their agreement shows little, and RPBE has no dispersion, so it binds large fragments too weakly. A star marks what is adsorbed. Each fragment is alone in its cell on a clean face, where a film that grows is crowded and rough. Energies are electronic, with no zero-point energy unless they say so. The slab is Mo28Si56, with its lowest 42 atoms held, in a cell of 1.25 nm² by 22.5 Å, with a dipole correction. Its k-mesh is 2×2 shifted for structures and 3×3 for energies, which are extrapolated from a Gaussian smearing of 0.2 eV. Each energy had a search for lower electronic states. rev-vdW-DF2's also tested for a magnet, and the other methods have spin only where it found one. Wavenumbers are with the slab held still, so by the reduced mass the stretch of a bond to one of its atoms is too low, by up to about half where that atom is much the lighter. Reactants and products are each at their lowest found, and apart, from runs that aren't among those timed here. For a metal complex that any cycle doses, a whole silane, H2, O2, O3 and N2O, that is only among the forms in which it lands from the gas. Free molecules and solids were relaxed in rev-vdW-DF2 too, in cells and meshes of their own, and each method has one cutoff for them and the slab. Atoms count as bonded within 1.22 times the sum of their covalent radii plus 0.1 Å, and hollows of different stacking aren't told apart.", "search": "The learned potential PET-MAD began 18 scans and 40 guesses with the bonds half made, and refined the lowest, which it also tried at 24 other places. Another learned potential climbed from 32 copies of the lowest tops. DFT tried 3 of the lowest paths, and a lower one may exist. Moves between sites and conformers are taken to be faster than the step. One calculator jumped between all these structures, which is the likely cause of any warning on its trajectory's energy.", "known_errors": ["Against 15 barriers of small molecules on Ru, Rh, Ir and NiAl, derived from measurements (three are those of functionals that match molecular beams, one of them RPBE), the mean absolute error was 0.41 eV (46% of the mean size) in rev-vdW-DF2, 0.50 (55%) in r²SCAN+rVV10, 0.35 (39%) in optB88-vdW and 0.16 (18%) in RPBE. On average rev-vdW-DF2 put the 7 from the gas 0.56 eV (77%) too low, the 5 splittings on the surface 0.29 eV (31%) too low and the 3 recombinations 0.28 eV (22%) too high. In rev-vdW-DF2, 29 differences between them of over 0.2 eV (0.87 on average) were 58% off, and 86% had the right sign. So rev-vdW-DF2 missed our pass mark (0.2 eV and 25%, with differences under 50% off and 85% right in sign). RPBE met it. Trends between faces are barely tested. No measured case had a halogen, a precursor or a large ligand, or was on Mo or a silicide.", "In all 26 whole reactions that were checked against tabulated enthalpies (of metal halides, carbonyls and RuO₄), all four methods put the way from the gaseous precursor to the film too far uphill, by a mean 1.6 to 1.9 eV a molecule (47% to 57% of the mean size). Their spread doesn't show this error, and how it's shared among the steps is unknown.", "A random 162 steps were searched again on PET-MAD alone, about three times as hard and from another seed. In rev-vdW-DF2 its top was over 0.1 eV lower (about 14% of a typical barrier) in 24, and that much higher in 11. Only 10 of the lower ones were converged saddles that lead to the products, and those were at most 0.5 eV lower.", "As a test of the program alone, VASP made r²SCAN+rVV10 single points on the same structures for 1099 steps of smaller fragments without spin. Its barriers differed from our DFT code's by a mean 0.004 eV (0.6% of their mean size), and by at most 0.03."], "outcome": "The top is a saddle that was converged on DFT's forces, with a negative curvature along its mode. DFT relaxations from its two sides gave the structures before and after it. Those could stop at 0.05 eV/Å, so either may be a shelf and no true minimum.", "top_above_the_reactants_eV": {"rev-vdW-DF2": 0.38, "r²SCAN+rVV10": 0.3, "optB88-vdW": 0.34, "RPBE": 0.29, "range": "0.09 eV, 27% of their mean size (0.08 eV without RPBE)"}, "top_above_the_free_molecule_eV": {"rev-vdW-DF2": -4.25, "r²SCAN+rVV10": -4.39, "optB88-vdW": -4.23, "RPBE": -2.44, "range": "1.95 eV, 51% of their mean size (0.16 eV without RPBE)", "signs": "agree"}, "reaction_energy_eV": {"rev-vdW-DF2": 0.1, "r²SCAN+rVV10": 0.07, "optB88-vdW": 0.01, "RPBE": 0.16, "range": "0.15 eV, of values near zero (0.09 eV without RPBE)", "signs": "too near zero to tell"}, "rates": {"about": "By transition-state theory, at kT/h over the highest in free energy of the top and the two sides, with no tunnelling, diffusion or count of equivalent paths. Where two fragments meet, a constant is per site, and is to be multiplied by both coverages. The adsorbate's atoms vibrate harmonically on a rigid slab, with imaginary modes and those under 50 cm⁻¹ raised to that, which understates the entropy of what is loosely bound.", "°C": [200, 300, 400], "forward": {"rev-vdW-DF2_zero_point_change_to_the_top_eV": -0.02, "rev-vdW-DF2_prefactor_over_the_top_at_300_°C_per_s": "8.0e+12", "log10_rate_constant_per_s": {"rev-vdW-DF2": [9.0, 9.7, 10.2], "r²SCAN+rVV10": [9.9, 10.4, 10.8], "optB88-vdW": [9.5, 10.1, 10.5], "RPBE": [10.0, 10.5, 10.9], "range": [1.0, 0.8, 0.7], "range_without_RPBE": [0.9, 0.7, 0.6]}}, "backward": {"rev-vdW-DF2_zero_point_change_to_the_top_eV": -0.02, "rev-vdW-DF2_prefactor_over_the_top_at_300_°C_per_s": "7.3e+12", "log10_rate_constant_per_s": {"rev-vdW-DF2": [10.1, 10.6, 10.9], "r²SCAN+rVV10": [10.6, 11.0, 11.3], "optB88-vdW": [9.6, 10.2, 10.6], "RPBE": [11.6, 11.9, 12.1], "range": [2.0, 1.7, 1.5], "range_without_RPBE": [1.0, 0.8, 0.7]}}, "from_the_gas": {"about": "Of an ideal gas that is trapped at every collision, and then either leaves or takes this step, on 15 sites a nm².", "collisions_per_site_and_s_at_10_Pa": [5500.0, 5000.0, 4600.0], "log10_chance_per_collision": {"rev-vdW-DF2": [0.0, 0.0, 0.0], "r²SCAN+rVV10": [0.0, 0.0, 0.0], "optB88-vdW": [0.0, 0.0, 0.0], "RPBE": [0.0, 0.0, 0.0], "range": [0.0, 0.0, 0.0], "range_without_RPBE": [0.0, 0.0, 0.0]}}}, "in_rev-vdW-DF2": {"apart": {"MoOCl3*": "Mo to 2 Mo and 2 Si; Cl to 1 Mo (×3); O to 1 Mo", "MoOCl2*": "Mo to 2 Mo and 2 Si; Cl to 1 Mo (×2); O to 1 Mo and 1 Si", "Cl*": "Cl to 1 Mo"}, "along_the_path": {"before": {"eV_against_the_top_on_the_structures_mesh": -0.36, "parting_Mo1–Cl4_Å": 2.46, "bonded": "Mo to 2 Mo and 2 Si; Cl to 1 Mo (×3); O to 1 Mo"}, "top": {"eV_against_the_top_on_the_structures_mesh": 0.0, "parting_Mo1–Cl4_Å": 3.37, "bonded": "Mo to 2 Mo and 2 Si; Cl to 1 Mo (×3); O to 1 Mo"}, "after": {"eV_against_the_top_on_the_structures_mesh": -0.06, "parting_Mo1–Cl4_Å": 4.17, "bonded": "Mo to 2 Mo and 2 Si; Cl to 1 Mo (×3); O to 1 Mo"}}, "at_the_top": {"bonds_to_the_slab_Å": {"Mo1–Si(s)": [2.42, 2.56], "Mo1–Mo(s)": [2.87, 3.16], "Cl2–Mo(s)": [2.55], "Cl3–Mo(s)": [2.92], "Cl4–Mo(s)": [2.49], "O5–Mo(s)": [2.09]}, "own_bonds_Å": {"Mo1–Cl2": 2.45, "Mo1–Cl3": 2.44, "Mo1–O5": 1.8}, "bader_charge_e": -1.46, "bader_charges_e": {"Mo1": 1.15, "Cl2": -0.57, "Cl3": -0.54, "Cl4": -0.57, "O5": -0.93}, "work_function_eV": {"clean": 4.45, "with_it": 5.09}, "d_band_centre_of_the_bonded_atoms_when_clean_eV": -0.11, "moment_of_the_cell_μB": 0.77, "largest_move_of_a_slab_atom_Å": 0.15, "wavenumbers_cm-1": "71i 72 83 84 109 120 132 183 187 211 231 244 286 380 721", "structure_Å": "Mo1 0.00 0.00 1.98; Cl2 0.07 2.39 2.53; Cl3 2.38 -0.23 2.50; Cl4 -3.26 0.77 2.35; O5 -0.72 -1.65 2.08; Si(s) 1.20 -0.03 -0.12; Si(s) -1.44 0.51 -0.06; Mo(s) 0.28 2.43 -0.01; Mo(s) -0.59 -2.01 0.02; Mo(s) 3.70 -0.53 -0.09; Mo(s) -3.97 0.94 -0.03"}}, "run_times": ["a search for a fragment's poses with the learned potential PET-MAD (89 atoms): 987 s on 16 vCPUs (Intel Xeon).", "a search for a step's saddles with the learned potential PET-MAD (89 atoms): 521 s on 16 vCPUs (Intel Xeon).", "rev-vdW-DF2 search for a saddle and its ends in our DFT code, with the learned potential PET-MAD choosing the steps (89 atoms): 1,737 s on 16 vCPUs (Intel Xeon).", "rev-vdW-DF2 relaxation of a slab in our DFT code (84 atoms): 23 s on 16 vCPUs (AMD EPYC).", "rev-vdW-DF2 single point on a slab in our DFT code, with a search for lower electronic states, 3 runs (84 to 89 atoms): 35 to 324 s each on 16 vCPUs (AMD EPYC, Intel Xeon).", "r²SCAN+rVV10 single point on a slab in our DFT code, with a search for lower electronic states, 2 runs (84 to 89 atoms): 251 to 411 s each on 16 vCPUs (AMD EPYC, Intel Xeon).", "optB88-vdW single point on a slab in our DFT code, with a search for lower electronic states, 2 runs (84 to 89 atoms): 63 to 1,448 s each on 16 vCPUs (Intel Xeon).", "RPBE single point on a slab in our DFT code, with a search for lower electronic states, 2 runs (84 to 89 atoms): 101 to 128 s each on 16 vCPUs (AMD EPYC, Intel Xeon).", "searches for saddles and their ends with a learned potential, and not DFT (89 atoms): 20 s on one shared H100.", "rev-vdW-DF2 force constants of an adsorbate by finite differences in our DFT code (89 atoms): 528 s on 16 vCPUs (AMD EPYC)."]}